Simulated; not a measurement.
{"formula": "Cs3In3(PO4)4", "space_group": "C2/c", "property": "relaxed structure and formation energy", "method": {"name": "r²SCAN", "program": "dft", "known_error": "On oxides and halides in our tests, it missed measured formation enthalpies by 0.07 eV per atom and volumes by 1% on average. Its competing phases and elements may have used any of our builds. Put on one zero, their energies agreed within 0.13 meV per atom in nine of ten, but about one magnetic run in fifty ended in another state."}, "notes": ["A learned potential took the relaxation's first steps, and DFT finished it. No distortion of lower symmetry was looked for, except any that an order of spins or orbitals brings, so the crystal may be unstable against one.", "The hull is built from a list of measured and predicted phases of these elements, in the same method. Most of those were relaxed by a learned potential and then loosely by DFT, which in a few left the potential's cell as it was.", "A label such as Cs1 counts that element's sites, in the structure's order.", "The formation energy is relative to bcc Cs, tetragonal In, black P (measured enthalpies usually start from red P or else from white P, which lies higher) and O₂ molecules.", "Our list of phases has no other structure of this formula, so none was compared.", "The gap in r²SCAN is typically 20 to 30% too narrow, by our tests."], "values": {"formation_energy_eV_per_atom": -2.348, "energy_above_hull_meV_per_atom": 0, "cohesive_energy_eV_per_atom": 4.97, "band_gap_eV": 4.04, "gap_is_direct": false, "least_direct_gap_eV": 4.06, "density_g_per_cm3": 4.48, "volume_Å3_per_atom": 16.02, "magnetic_order": "none", "dimensions_of_bonding": 3, "is_polar": false, "nearest_neighbours_Å": {"P–O": 1.53, "In–O": 2.09, "Cs–O": 2.91}, "neighbours": {"Cs1": "10 O at 2.91 to 3.60 Å [2 more O at 3.97 Å]", "Cs2": "11 O at 3.01 to 3.90 Å [2 more O at 4.45 to 4.53 Å]", "In1 and In2": "6 O at 2.09 to 2.25 Å", "P1 and P2": "4 O at 1.53 to 1.59 Å", "O1": "1 P at 1.59 Å and 2 In at 2.21 and 2.25 Å", "O2": "1 P at 1.53 Å, 1 In at 2.15 Å (P–O–In 132°) and 3 Cs (1 at 3.57, 1 at 3.58 and 1 at 3.60 Å)", "O3": "1 P at 1.55 Å, 1 In at 2.20 Å (P–O–In 97°) and 3 Cs (1 at 3.01, 1 at 3.55 and 1 at 3.90 Å)", "O4, O6 and O8": "1 P at 1.53 to 1.54 Å, 1 In at 2.09 to 2.18 Å (P–O–In 133 to 146°) and 2 Cs at 3.06 to 3.48 Å", "O5": "1 P at 1.53 Å, 1 In at 2.11 Å (P–O–In 145°) and 1 Cs at 3.11 Å", "O7": "1 P at 1.54 Å, 1 In at 2.13 Å (P–O–In 135°) and 2 Cs at 2.91 and 3.05 Å"}, "shortest_distances_of_other_pairs_Å": {"In–In": 3.69, "Cs–P": 3.76, "Cs–In": 3.83, "Cs–Cs": 3.99}, "lowest_mixture_of_other_formulas": [{"formula": "CsInP2O7", "space_group": "P2_1/c", "share_of_atoms": 0.635, "formation_energy_eV_per_atom": -2.39, "structure_is_from": "the Materials Project"}, {"formula": "Cs3In(PO4)2", "space_group": "P2_1", "share_of_atoms": 0.269, "formation_energy_eV_per_atom": -2.369, "structure_is_by_analogy": true}, {"formula": "In2O3", "space_group": "Ia-3", "share_of_atoms": 0.096, "formation_energy_eV_per_atom": -1.851, "structure_is_from": "the Materials Project"}], "energy_above_that_mixture_meV_per_atom": -15}, "measured": ["Measured at an unlisted temperature: a = 16.437 Å, b = 10.050 Å, c = 9.947 Å and β = 91.49° (Zatovsky et al., Acta Crystallographica C, 2010; COD 2017727). The relaxed volume is 1.4% larger. In the measured cell, the relaxed fractional coordinates put every atom within 0.04 Å of its measured place.", "Measured: volume 15.79 Å³/atom (293 K, diffraction)."], "structure": {"cell": {"a": 16.485, "b": 10.112, "c": 9.997, "beta": 91.5}, "sites": [["Cs", "4c", 0.25, 0.25, 0], ["Cs", "8f", 0.1134, 0.0561, 0.6855], ["In", "4e", 0, 0.5842, 0.25], ["In", "8f", 0.1465, 0.3187, 0.3312], ["P", "8f", 0.0108, 0.2855, 0.0613], ["P", "8f", 0.1993, 0.4153, 0.6447], ["O", "8f", 0.0293, 0.4174, 0.3857], ["O", "8f", 0.0379, 0.2927, 0.916], ["O", "8f", 0.0598, 0.185, 0.4263], ["O", "8f", 0.085, 0.2488, 0.1485], ["O", "8f", 0.1164, 0.3633, 0.6841], ["O", "8f", 0.208, 0.419, 0.4915], ["O", "8f", 0.2127, 0.4452, 0.2031], ["O", "8f", 0.2337, 0.1738, 0.2939]], "relaxed_in": "r²SCAN", "before_relaxation": {"source": "a measured one from the Crystallography Open Database", "space_group": "C2/c", "cell": {"a": 16.437, "b": 10.05, "c": 9.947, "beta": 91.49}, "sites": [["Cs", "4c", 0.25, 0.25, 0], ["Cs", "8f", 0.1122, 0.0561, 0.6856], ["In", "4e", 0, 0.5838, 0.25], ["In", "8f", 0.1469, 0.3185, 0.3305], ["P", "8f", 0.0105, 0.2847, 0.0614], ["P", "8f", 0.1994, 0.4161, 0.645], ["O", "8f", 0.0297, 0.4171, 0.3855], ["O", "8f", 0.0362, 0.2911, 0.9149], ["O", "8f", 0.0599, 0.1837, 0.4242], ["O", "8f", 0.0854, 0.2496, 0.1473], ["O", "8f", 0.1167, 0.3654, 0.6868], ["O", "8f", 0.2069, 0.4191, 0.4912], ["O", "8f", 0.2136, 0.4442, 0.2029], ["O", "8f", 0.2337, 0.1736, 0.2951]]}}, "notes_on_the_results": {"notes": ["Through its 6 O, In1 shares corners with 2 In (In–O–In 111°) and 6 P. Through its 6 O, In2 shares an edge with 1 P, and corners with 1 In (In–O–In 111°) and 4 P. Through its 4 O, P1 shares an edge with 1 In, and corners with 3 In. Through its 4 O, P2 shares corners with 4 In. That count leaves out Cs.", "The relaxed crystal is itself among the listed phases, one from the Materials Project, and the Materials Project or the COD lists a sample in its space group.", "No moments survive from a start with parallel spins.", "The band gap is indirect, from the zone-boundary point k = (0.5, 0.5, −0.5) to Γ. The least direct gap lies at Γ. Here k is in the reciprocal axes of the conventional cell."]}, "run_times": {"relaxation_and_ground_state": ["The learned potential PET-MAD, first guess at the structure, which DFT may not use (52 atoms): 16 s on 4 vCPUs (Intel Xeon).", "r²SCAN single point, 2 runs (52 atoms): 18 s (48 k-points) and 20 s (18 k-points, spin-polarised) on 16 vCPUs (AMD EPYC).", "r²SCAN relaxation (52 atoms, 18 k-points, 5 steps): 21 s on 16 vCPUs (AMD EPYC).", "r²SCAN single point with band energies, 2 runs (52 atoms, 18 k-points): 27 s (bands at 27 k-points) and 42 s (bands at 51 k-points) on 16 vCPUs (AMD EPYC).", "Together these used 35 vCPU-minutes."]}}